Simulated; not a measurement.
{"formula": "Gd2WO6", "space_group": "P2_12_12_1", "property": "lattice thermal conductivity", "of": {"temperature_K": 300}, "method": {"name": "the phonons' Boltzmann equation with three-phonon, four-phonon and isotope scattering but none by spins, and wave-like tunnelling between branches, on forces from r²SCAN", "program": "The DFT code, phono3py 4.13 and FourPhonon 1.3, with our own scripts for the force constants", "known_error": "In our test of r²SCAN near 300 K on 44 crystals that are bonded in three dimensions, it lay typically 13% above single crystals' measured values and 50% above polycrystals', and one in ten was off by a factor of 2. None of those was a metal or a magnet, or held hydrogen."}, "notes": ["The crystal is taken as perfectly ordered, and any mixing of its elements on one kind of site, as in a solid solution, would usually lower the conductivity, and greatly if their masses differ widely.", "The conductivity is a mean over directions, for the perfect lattice as it is at 0 K, whether or not that survives to this temperature.", "The force constants were fitted to the forces in 70 randomly displaced supercells, with Born charges found by perturbation theory with PBEsol+U, on the crystal as relaxed in that.", "The forces are those of the antiferromagnetic state that was calculated, at 0 K. Heat that the spins carry is left out, and so is their scattering of phonons. That scattering would lower the lattice's part, above all where the spins are disordered. In our test at 300 K, MnF₂, MnO and MnTe, and NiO and Fe₂O₃ with a U, came out at 0.7 to 1.4 times their measured conductivities, but Cr₂O₃ at 3.4 times.", "The strongest bonds set the cubic forces' share, which says little of a loosely held atom.", "The carriers' medians are weighted by the heat that each mode carries, and that of the free path needn't be the product of the other two. These medians follow whichever modes still carry the heat, so more scattering can raise them.", "Branches are counted from the lowest at each wavevector.", "The phonons' mesh has 175 wavevectors, and a listed mode's share of the heat is that of all its equivalent wavevectors together. The modes nearest Γ also stand for the longer waves that the mesh misses, so their shares, and those of the lowest frequencies, depend on the mesh.", "Tunnelling between branches is in the conductivity, and is left out of the shares of the heat and of the medians. Tunnelling isn't calculated again for any figure in grains, with one isotope or without four-phonon scattering.", "The grains' walls are taken to scatter every phonon.", "The heat capacity and the diffusivity too are the vibrations' alone.", "Wavevectors q are in the reciprocal axes of the conventional cell.", "The values leave out spin–orbit coupling.", "The remaining notes are on the crystal's structure and ground state.", "A real form can lie above another if it is made at high pressure or temperature. DFT can also misrank two forms, as r²SCAN puts rutile above anatase, and hcp Co above bcc.", "In a wide-gap oxide of Ti, V, Nb, Ta, Mo or W, the gap in r²SCAN is typically 0 to 15% below the measured edge of absorption, by our tests.", "r²SCAN can choose the wrong magnetic order, or give one to a crystal that really has none."], "caution": "The crystal's structure or ground state is in some doubt; see the notes after the results.", "structure": {"cell": {"a": 5.286, "b": 9.15, "c": 10.015}, "sites": [["Gd", "4a", 0.0218, 0.1037, 0.4648], ["Gd", "4a", 0.0342, 0.2194, 0.8711], ["W", "4a", 0.0405, 0.4954, 0.3482], ["O", "4a", 0.077, 0.8464, 0.0288], ["O", "4a", 0.1731, 0.9519, 0.2924], ["O", "4a", 0.1872, 0.6364, 0.8201], ["O", "4a", 0.1897, 0.6383, 0.2379], ["O", "4a", 0.226, 0.112, 0.0668], ["O", "4a", 0.2495, 0.5897, 0.492]], "relaxed_in": "r²SCAN", "starting_structure": "a calculated one from the Materials Project"}, "values": {"conductivity_W_per_m_K": 3.1, "conductivity_by_axis_W_per_m_K": {"a": 3.0, "b": 3.2, "c": 3.2}, "isotopically_pure_conductivity_W_per_m_K": 3.1, "conductivity_in_100_nm_grains_W_per_m_K": 2.1, "lattice_thermal_diffusivity_mm2_per_s": 1.3, "isochoric_heat_capacity_MJ_per_m3_K": 2.39, "heat_carriers": {"median_free_path_nm": 50, "median_speed_km_per_s": 2.4, "median_lifetime_ps": 18, "percent_of_heat_capacity_that_carries_half_the_heat": 0.43}, "frequency_below_which_heat_is_carried_cm-1": {"50%": 42, "90%": 103}, "percent_of_heat_by_frequency_cm-1": {"0 to 20": 8, "20 to 40": 39, "40 to 60": 30, "60 to 80": 8, "80 to 100": 5, "100 to 120": 3, "120 to 140": 2, "140 to 160": 1, "over 160": 4}, "percent_of_heat_by_branch": {"1": 27, "2": 27, "3": 22, "4": 3, "5": 3, "6": 2, "7 to 108": 16}, "modes_that_carry_the_most_heat": [{"branch": 3, "at": "q = (0, 0, 1/5)", "equivalent_wavevectors": 2, "frequency_cm-1": 34, "speed_km_per_s": 4.9, "lifetime_ps": 35, "percent_of_heat": 4.6}, {"branch": 3, "at": "q = (0, 1/5, 0)", "equivalent_wavevectors": 2, "frequency_cm-1": 38, "speed_km_per_s": 5.0, "lifetime_ps": 29, "percent_of_heat": 4.5}, {"branch": 3, "at": "q = (1/7, 0, 0)", "equivalent_wavevectors": 2, "frequency_cm-1": 47, "speed_km_per_s": 4.9, "lifetime_ps": 23, "percent_of_heat": 4.3}, {"branch": 3, "at": "q = (0, 1/5, 1/5)", "equivalent_wavevectors": 4, "frequency_cm-1": 49, "speed_km_per_s": 4.5, "lifetime_ps": 15, "percent_of_heat": 3.3}, {"branch": 1, "at": "q = (0, 1/5, 0)", "equivalent_wavevectors": 2, "frequency_cm-1": 19, "speed_km_per_s": 2.6, "lifetime_ps": 75, "percent_of_heat": 3.2}, {"branch": 1, "at": "q = (1/7, 1/5, 1/5)", "equivalent_wavevectors": 8, "frequency_cm-1": 33, "speed_km_per_s": 2.2, "lifetime_ps": 30, "percent_of_heat": 3.0}, {"branch": 1, "at": "q = (1/7, 0, 1/5)", "equivalent_wavevectors": 4, "frequency_cm-1": 28, "speed_km_per_s": 2.4, "lifetime_ps": 42, "percent_of_heat": 3.0}, {"branch": 2, "at": "q = (0, 1/5, 1/5)", "equivalent_wavevectors": 4, "frequency_cm-1": 28, "speed_km_per_s": 2.8, "lifetime_ps": 36, "percent_of_heat": 2.9}], "heat_capacity_weighted_anharmonic_linewidth_percent_of_frequency": 2.4, "cubic_forces_at_classical_thermal_displacements_percent_of_harmonic": 15, "four_phonon_percent_of_heat_carrying_phonons_scattering": 4, "tunnelling_percent_of_conductivity": 12}, "ground_state": {"method": "r²SCAN", "program": "dft", "energy_above_hull_meV_per_atom": 8, "magnetic_order": "antiferromagnetic", "kind_of_order_is_decided_in_this_method": false}, "notes_on_the_results": {"notes": ["The conductivity would be 4% higher without four-phonon scattering, and unchanged in the relaxation-time approximation.", "Our own correction for the longest sound waves, which phono3py's mesh samples poorly, gives 17% of the conductivity.", "A separate calculation of its harmonic spectrum, by frozen waves, found no imaginary mode at its own wavevectors.", "The remaining notes are on the crystal's structure and ground state.", "The crystal lies 8 meV per atom above another structure of this formula, one built by analogy with a form of Sm₂WO₆, in space group P2/c.", "The magnetic order is undecided, since the lowest states are too close to rank with confidence."]}, "run_times": {"this_property": ["Drawing of randomly displaced supercells: 4 s on 4 vCPUs (AMD EPYC).", "r²SCAN single point, 74 runs (spin-polarised): from 32 s (180 atoms, 1 k-point) to 2.4 min (180 atoms, 4 k-points) on 16 vCPUs (AMD EPYC), summing to 97 min.", "PBEsol+U single point (36 atoms, 24 k-points, spin-polarised): 71 s on 4 vCPUs (AMD EPYC).", "PBEsol+U single point (36 atoms, 90 k-points, spin-polarised): 59 s on 16 vCPUs (AMD EPYC).", "PBEsol+U relaxation (36 atoms, 24 k-points, spin-polarised, 6 steps): 50 s on 16 vCPUs (Intel Xeon).", "PBEsol+U single point with band energies, 3 runs (36 atoms, 90 k-points, spin-polarised): from 88 s (bands at 20 k-points) to 9.9 min (bands at 76 k-points) on 16 vCPUs, summing to 13 min.", "PBEsol+U DFPT permittivity and Born charges with their ground state (36 atoms, 24 k-points, 96-point k-mesh for the field's response in a reduced basis, spin-polarised): 12 min on 16 vCPUs (AMD EPYC).", "phono3py and FourPhonon, phonon Boltzmann transport with three-phonon scattering and randomly sampled four-phonon processes, after a fit of force constants to given forces (36 atoms, 175 three-phonon q-points): 10 min on 16 vCPUs (Intel Xeon).", "Together these used 36 vCPU-hours."]}}